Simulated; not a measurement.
{"molecule": "GeCl3(NHtBu)", "what": "The cross section and rate for the ionisation of (tert-butylamino)trichlorogermane by electrons, with its polarisability, in the gas", "formula": "C4H10Cl3GeN", "ligands": {"NHtBu": "tert-butylamido"}, "about": "Each species is calculated as one molecule in vacuum, in its lowest form found. Molecules are chosen to fill series, and some have never been made.", "series": ["The ions of MCl3(NHtBu), in the gas", "The ions of Ge(NHtBu)X3, in the gas", "The ions of GeCl3X, in the gas"], "method": {"structure": "The lowest form found of the neutral, a singlet, from starts that the learned potential OrbMol-v2 proposed. It was relaxed in ωB97X-D3(BJ), in PySCF.", "cross_section": "The binary-encounter-Bethe (BEB) model of Kim and Rudd (Phys. Rev. A 50, 3954), a formula with no fitted constant, on the binding and kinetic energies of Hartree–Fock orbitals from PySCF 2.15.1. Those are in def2-TZVP. The level with the largest share (97%) of the orbital that ωB97X-D3(BJ)'s ion lacks is moved to ωB97M-V's vertical ionisation energy, as is any that lies above that, and the others keep Hartree–Fock's energies, which are often too deep. The rates depend strongly on those levels, so they're rougher than the peak. It's the total over all the ions that a collision gives, but leaves out excitation followed by autoionisation. Orbitals of like energies are listed together. Atoms beyond Ne have that basis uncontracted, and SBKJC core potentials, after Huo and Kim (Chem. Phys. Lett. 319, 576). Ionisation from those cores is left out.", "on_G₀W₀'s_levels": "The same sum, on ωB97X-D3(BJ)'s orbitals in that basis, with their binding energies from PySCF's G₀W₀ (density-fitted, by analytic continuation), and with no level moved. Each estimates a band of the photoelectron spectrum, without spin–orbit coupling, though beyond about 20 eV a real band often breaks up into satellites. Levels that DFT puts deeper than 40 eV only keep DFT's energies, and are marked so. A level's make-up is Löwdin's, in the free atoms' orbitals.", "dipole_and_polarisability": "ωB97M-V without its VV10 term, in PySCF, with all electrons in x2c-TZVPPall and diffuse functions. The polarisability is the electronic part alone, from the dipole in small static fields."}, "checks_against_measurements": ["On 13 measured peak cross sections of main-group molecules (etchants, CO2 and halides of Si, Ga, Ge and Sn), BEB on Hartree–Fock's levels is off by a mean of 1.54 Å² (20.6%), and it misses the limits that were set beforehand (20% in values, 50% in their differences, and 85% of those with the right sign). Its mean signed error is -9.8%, and its largest is 3.71 Å². Its differences between related molecules are 38% off, and 10 of the 11 that are clearly not zero have the right sign. On those 13, BEB on G₀W₀'s levels is off by 22.7%, and misses the limits too. On 7 more (alcohols, oxides of nitrogen and C2H2), which are too few to judge, the two are off by 12.5% and 20.6%, or 16.1% and 19.5% with a rough value for SiMe4.", "The rates, and the cross sections away from the peak, aren't checked.", "On 240 measured photoelectron bands up to 20 eV, of 50 small closed-shell molecules with no metal (matched in order), G₀W₀ is off by a mean of 0.24 eV (1.6%) and at most 1.0 eV, which passes the limit of 3% that was set beforehand. On 58 measured first bands of closed shells, many with heavy atoms, G₀W₀ is off by a mean of 0.15 eV (1.3%) and at most 0.5 eV, which passes the limit of 3% that was set beforehand. Radicals' aren't checked.", "On 16 measured polarisabilities (of hydrides, halides, three metallocenes and OsO4), ωB97M-V is off by a mean of 0.31 Å³ (3.6%), which passes the limit of 6% that was set beforehand, as do its trends. It had no case like this one, so this counts as unchecked."], "vertical_ionisation_energy_eV": {"ωB97M-V": 9.43, "PBE0-D3(BJ)": 9.22, "r²SCAN-D4": 9.09, "B2GP-PLYP-D3(BJ)": 9.44}, "Hartree–Fock_orbitals_[binding_eV,kinetic_eV,electrons]": [[11.0, 42.3, 2, "moved to the ionisation energy"], [12.6, 24.8, 4], [12.7, 28.6, 4], [13.3, 24.1, 4], [13.5, 31.1, 4], [14.4, 28.4, 4], [14.8, 30.2, 2], [15.0, 23.1, 4], [15.4, 25.0, 2], [15.9, 26.6, 2], [17.0, 26.3, 4], [18.0, 29.2, 2], [19.7, 24.8, 2], [21.3, 34.7, 2], [25.8, 34.6, 4], [28.5, 39.5, 2], [29.7, 14.8, 4], [30.7, 14.5, 2], [33.0, 42.1, 2], [305.9, 435.9, 8], [423.7, 601.9, 2]], "BEB_cross_section_Å²": {"10 eV": 0.0706, "12 eV": 0.333, "15 eV": 2.04, "20 eV": 7.44, "30 eV": 15.4, "50 eV": 22.2, "70 eV": 23.7, "100 eV": 23.1, "200 eV": 18.2, "500 eV": 10.6, "1000 eV": 6.38}, "its_peak": {"eV": 74, "Å²": 23.7}, "BEB_rate_coefficient_for_Maxwellian_electrons_m³_per_s": {"kT = 2 eV": {"value": 3.3e-16, "with_the_methods'_highest_and_lowest_ionisation_energies": [3.3e-16, 3.7e-16]}, "kT = 3 eV": {"value": 3.3e-15, "with_the_methods'_highest_and_lowest_ionisation_energies": [3.3e-15, 3.5e-15]}, "kT = 5 eV": {"value": 2.6e-14, "with_the_methods'_highest_and_lowest_ionisation_energies": [2.6e-14, 2.6e-14]}, "kT = 10 eV": {"value": 1.5e-13, "with_the_methods'_highest_and_lowest_ionisation_energies": [1.5e-13, 1.5e-13]}}, "on_G₀W₀'s_levels": {"G₀W₀_levels_[binding_eV,kinetic_eV,electrons,make-up]": [[9.8, 43.5, 2, "68% N 2p"], [11.7, 30.5, 2, "61% Cl 3p, 24% C 2p"], [11.8, 25.1, 4, "97% Cl 3p"], [12.0, 27.8, 2, "79% Cl 3p"], [12.4, 24.4, 4, "88% Cl 3p"], [12.6, 31.5, 4, "50% C 2p, 24% Cl 3p"], [13.5, 29.0, 4, "44% C 2p, 29% H 1s"], [13.8, 31.2, 2, "49% C 2p, 34% H 1s"], [14.1, 25.6, 2, "37% C 2p, 31% Cl 3p"], [14.3, 23.2, 4, "53% Cl 3p"], [14.9, 26.7, 2, "42% C 2p, 22% H 1s"], [15.8, 26.9, 4, "52% C 2p"], [16.6, 29.7, 2, "49% C 2p, 20% H 1s"], [18.1, 27.2, 2, "25% N 2p, 20% Cl 3p"], [19.2, 32.9, 2, "23% N 2p"], [22.8, 35.4, 4, "46% C 2s, 32% H 1s"], [24.7, 40.5, 2, "36% C 2s, 20% H 1s"], [25.0, 14.9, 4, "86% Cl 3s"], [26.1, 15.7, 2, "68% Cl 3s"], [28.1, 41.2, 2, "37% N 2s, 25% C 2s"], [280.0, 435.5, 8, "99% C 1s", "DFT's"], [392.5, 601.4, 2, "100% N 1s", "DFT's"]], "BEB_cross_section_Å²": {"10 eV": 0.0267, "12 eV": 0.334, "15 eV": 3.12, "20 eV": 9.44, "30 eV": 18.3, "50 eV": 25.5, "70 eV": 26.8, "100 eV": 25.8, "200 eV": 20.1, "500 eV": 11.6, "1000 eV": 6.97}, "its_peak": {"eV": 71, "Å²": 26.8}, "BEB_rate_coefficient_for_Maxwellian_electrons_m³_per_s": {"kT = 2 eV": 4.4e-16, "kT = 3 eV": 4.3e-15, "kT = 5 eV": 3.2e-14, "kT = 10 eV": 1.8e-13}, "agreement": "Its first level, at 9.76 eV, is 3% above ωB97M-V's vertical ionisation energy. Its peak is 13% above that on Hartree–Fock's levels, and its rate at kT = 3 eV is 32% above theirs."}, "in_ωB97M-V": {"dipole_moment_D": 3.03, "mean_polarisability_Å³": 19.0}, "atoms_in_ωB97X-D3(BJ)_Å": "Ge 0.000 0.000 0.000; Cl -0.984 -0.106 1.893; Cl -0.665 1.763 -0.981; Cl -0.704 -1.678 -1.093; C 4.063 -0.706 0.206; C 2.691 -0.696 0.893; C 2.148 -2.124 0.987; C 2.806 -0.077 2.293; N 1.786 0.104 0.042; H 3.989 -1.154 -0.796; H 4.451 0.320 0.097; H 4.791 -1.281 0.800; H 2.834 -2.748 1.578; H 1.167 -2.153 1.488; H 2.043 -2.571 -0.013; H 1.827 -0.059 2.795; H 3.178 0.959 2.228; H 3.507 -0.650 2.920; H 2.111 1.051 -0.106", "run_times": ["ωB97X-D3(BJ) relaxations of a neutral species, with its vibrations, and its single points in four functionals and with spin–orbit coupling, and its ions at that structure, its Hartree–Fock orbitals and its dipole in small fields, in PySCF (19 atoms): 1,296 s on 8 vCPUs (Intel Xeon).", "ωB97X-D3(BJ) single points of a neutral and its cation, with the neutral's Hartree–Fock orbitals and G0W0 levels, in PySCF (19 atoms): 422 s on 8 vCPUs (AMD EPYC)."]}